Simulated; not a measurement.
{"formula": "Rb3HgGe2Br9", "space_group": "P-3m1", "property": "orbital make-up of the electronic states", "method": {"name": "r²SCAN+rVV10, with Löwdin's projections of the states", "program": "our DFT code", "known_error": "In our tests on 61 crystals, our DFT code and VASP agreed within 0.05 eV on a centre and 1 point on a share nine times in ten, but another choice of orbitals often changes a share by 10 to 60% of itself, and typically moves a centre by 0.1 eV, or by 0.3 for an early metal's d and 0.7 for a metal's p."}, "notes": ["Our DFT code projects the states on free atoms' orbitals, made orthogonal by Löwdin's method, and our own script averages over energy, so counts and shares are approximate.", "A shell's centre is the mean energy of the middle 80% of its filled states, over all its element's atoms, and its marks are the means around their 10% and 90% points. Its count includes its share of the bonds, so a formally empty shell has one too.", "Energies are from the valence-band top, and states are counted down to −17 eV. A shell may have gaps between its marks, so its centre is a mean and needn't be a level. Weight in a distant band can pull a mark far out, and the centre too.", "The shares of the highest filled and the lowest empty state are means over any states that are degenerate with them. Those within 0.3 eV can differ, since a flatter band nearby can outweigh that state.", "These states are calculated without spin–orbit coupling, which would split Br 4p, Hg 5d and Rb 4p."], "caution": "Some of these results are doubtful; see the notes after them.", "structure": {"cell": {"a": 7.743, "c": 9.484}, "sites": [["Rb", "1a", 0, 0, 0], ["Rb", "2d", "1/3", "2/3", 0.3354], ["Hg", "1b", 0, 0, 0.5], ["Ge", "2d", "1/3", "2/3", 0.835], ["Br", "3e", 0.5, 0, 0], ["Br", "6i", 0.1687, 0.8313, 0.6696]], "relaxed_in": "r²SCAN+rVV10", "starting_structure": "a calculated one from the Alexandria database"}, "values": {"filled_shells": {"Rb 4p": {"electrons_per_atom": 6.0, "centre_eV": -10.83, "lower_mark_eV": -10.9, "upper_mark_eV": -10.8}, "Hg 5d": {"electrons_per_atom": 10.0, "centre_eV": -6.8, "lower_mark_eV": -7.1, "upper_mark_eV": -5.7}, "Ge 4s": {"electrons_per_atom": 1.9, "centre_eV": -6.76, "lower_mark_eV": -10.7, "upper_mark_eV": -0.7}, "Ge 4p": {"electrons_per_atom": 1.7, "centre_eV": null, "lower_mark_eV": null, "upper_mark_eV": -2.1}, "Br 4p": {"electrons_per_atom": 5.5, "centre_eV": -2.62, "lower_mark_eV": -4.8, "upper_mark_eV": -1.6}}, "shares_within_0.3_eV_of_the_valence_band_top_percent": {"Br 4p": 62, "Ge 4s": 26, "Ge 4p": 4, "Hg 5d": 3, "the rest": 5}, "shares_within_0.3_eV_of_the_conduction_band_bottom_percent": {"Ge 4p": 34, "Br 4p": 19, "Ge 4s": 1, "the rest": 45}, "shares_of_the_highest_filled_state_percent": {"Br 4p": 64, "Ge 4s": 28, "Hg 5d": 3, "Ge 4p": 2, "the rest": 3}, "shares_of_the_lowest_empty_state_percent": {"Ge 4p": 48, "Br 4p": 10, "Ge 4s": 1, "the rest": 41}}, "ground_state": {"method": "r²SCAN+rVV10", "program": "our DFT code", "energy_above_hull_meV_per_atom": 35, "magnetic_order": "none"}, "notes_on_the_results": {"notes": ["Part of Ge 4p lies far down, among the s bands, which pull its lower mark down to −15.0 eV, and can pull its centre too, which comes out at −5.49 eV, so neither is given as a value.", "The highest energy at which Rb 4p holds most of the states is −10.76 eV, and the next band begins 1.65 eV above that.", "The rest of the states lies in shells that aren't named, such as most elements' outer s, or in no orbital, as between the atoms. At the conduction-band bottom it is so large that the named shells are a poor description. Most metals' empty p shells aren't projected on, so their neighbours' counts and shares take in part of that weight.", "The remaining notes are on the crystal's structure and ground state.", "At its size, the gap in r²SCAN+rVV10 is typically 20 to 40% too narrow, by our tests, and can be under half the real one."]}, "run_times": {"this_property": ["Our DFT code, r²SCAN+rVV10 single point with density of states (15 atoms, 75 k-points, 486-point k-mesh for the density of states): 24 s on 16 vCPUs (Intel Xeon)."]}}